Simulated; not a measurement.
{"formula": "InAs", "space_group": "F-43m", "property": "relaxed structure and ground state", "method": {"name": "r²SCAN", "program": "ABINIT 10.8.3", "in_general": "The crystal is relaxed with density functional theory in ABINIT, a plane-wave PAW code, using r²SCAN, a meta-GGA functional, with spin. DFT starts from a learned potential's guess (PET-MAD or PET-OMat) where that lies near the starting structure, and from the starting structure too where the guess goes far. A few collinear magnetic orders are tried wherever a moment survives, and the relaxation keeps the starting symmetry unless such an order lowers it. All this is at 0 K, for perfectly ordered crystals, without zero-point energy, spin–orbit coupling, a Hubbard U or long-range dispersion forces. ABINIT's PAW files are the JTH set, which was made with PBE."}, "values": {"volume_Å3_per_atom": 28.51, "density_g_per_cm3": 5.53, "formation_energy_eV_per_atom": -0.388, "band_gap_eV": 0.05, "least_direct_gap_eV": 0.05, "magnetic_order": "none"}, "structure": {"cell": {"a": 6.11}, "sites": [["In", "4a", 0, 0, 0], ["As", "4c", 0.25, 0.25, 0.25]], "relaxed_in": "r²SCAN", "starting_structure": "a measured one from the Crystallography Open Database", "before_relaxation": {"space_group": "F-43m", "cell": {"a": 6.048}, "sites": [["In", "4a", 0, 0, 0], ["As", "4c", 0.25, 0.25, 0.25]]}}, "measured": ["Measured at an unlisted temperature: a = 6.048 Å (Iandelli, Gazzetta Chimica Italiana 71, 58, 1941; COD 1537448). Cells that old were often given in kX units, and so may be 0.2% too short. The relaxed volume is 3.1% larger."], "notes_on_the_results": {"notes": ["Relaxed InAs: space group F-43m, 2 atoms in the primitive cell, 28.51 Å³ per atom, 5.53 g/cm³", "Neighbours: In has 4 As at 2.65 Å [InAs₄ tetrahedron]. As has 4 In at 2.65 Å.", "Formation energy: −0.388 eV per atom, from fcc In (space group Fm-3m) and black As (space group Cmce, not its usual form).", "Magnetism: no moments survive from a start with parallel spins.", "Band gap (r²SCAN): 0.05 eV, direct, at Γ."]}, "run_times": {"this_calculation": ["The learned potential PET-MAD, first guess at the structure, which DFT may not use (2 atoms): 10 s on 4 vCPUs (AMD EPYC).", "ABINIT, r²SCAN single point (2 atoms, 5×5×5 k-mesh, spin-polarised, light settings): 58 s on 16 vCPUs (Intel Xeon).", "The learned potential PET-OMat, finite-difference Hessian to precondition DFT's relaxation, 2 runs (2 atoms): 8 s each on 4 vCPUs.", "ABINIT, r²SCAN relaxation, 2 runs (2 atoms, 3 steps): 2.3 min (1,024 k-points) and 3.1 min (12×12×12 k-mesh) on 16 vCPUs.", "ABINIT, r²SCAN single point with band energies (2 atoms, 9×9×9 k-mesh, bands at 76 k-points): 67 s on 16 vCPUs (Intel Xeon).", "Together these used 2.0 vCPU-hours."]}}